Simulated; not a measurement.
{"formula": "BaSr2CoO5", "space_group": "I4/mcm", "property": "Bader charges", "method": {"name": "r²SCAN+U (U = 2.3 eV on Co), with Bader's analysis of the density", "program": "our DFT code", "known_error": "In our tests on over 100 crystals, our DFT code's and VASP's mean charges of an element differed by 0.01 e in the median, and by about 0.3 e at most, in perchlorates, where our DFT code's match a calculation with all the electrons."}, "notes": ["Sites are numbered by element in the order of the structure's list, and are given only where an element's atoms differ by 0.05 e or more.", "A Bader charge is not an oxidation state: in a salt it's usually smaller, and in an alloy it also counts how the atoms share the space.", "Our own script averages the atoms' charges, and gives any maximum of the density on a bond between two like atoms of a non-metal or metalloid to those atoms.", "The remaining notes are on the crystal's structure and ground state.", "In our tests on oxides, the gap in r²SCAN with a U missed measured ones by 0.5 eV on average, and was about as often too wide as too narrow.", "r²SCAN+U can choose the wrong magnetic order, or give one to a crystal that really has none."], "values": {"mean_charges_e": {"Ba": 1.57, "Sr": 1.59, "Co": 1.64, "O": -1.28}, "charges_of_unlike_sites_e": {"O1": -1.46, "O2": -1.23}, "mean_basin_volumes_Å3": {"Ba": 22.9, "Sr": 16.2, "Co": 8.8, "O": 14.8}}, "structure": {"cell": {"a": 6.99, "c": 11.319}, "sites": [["Ba", "4a", 0, 0, 0.25], ["Sr", "8h", 0.1769, 0.6769, 0], ["Co", "4b", 0, 0.5, 0.25], ["O", "4c", 0, 0, 0], ["O", "16l", 0.1397, 0.6397, 0.3506]], "relaxed_in": "r²SCAN+U (U = 2.3 eV on Co)", "starting_structure": "a calculated one from the Alexandria database"}, "ground_state": {"method": "r²SCAN+U", "program": "our DFT code", "energy_above_hull_meV_per_atom": 0, "magnetic_order": "antiferromagnetic"}, "run_times": {"this_property": ["Our DFT code, r²SCAN+U single point with Bader charges (36 atoms, 72 k-points, spin-polarised): 42 s on 16 vCPUs (AMD EPYC)."]}}